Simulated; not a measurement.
{"formula": "CuInSeS", "space_group": "Cc", "property": "point defect", "of": {"defect": "S on Se's site"}, "method": {"name": "r²SCAN supercell at one k-point, searched from several starting structures in PBEsol, corrected for its size, and set against HSE06's band edges", "program": "VASP 6.6.1, with our DFT code for the band edges and the permittivity, and pydefect 0.10.1 for the correction"}, "notes": ["Charges from +2 to −2 were calculated, in a supercell of 48 atoms whose images lie 10.6 Å apart. There, at one mean-value k-point, away from Γ, VASP relaxed 16 defect structures with PBEsol, and then, with r²SCAN, the best at each charge that the defect held. A relaxation stops, often at its first step in the second functional, once it is predicted to gain under 4 meV more in the first or 8 meV in the second, and that gain is counted. One that runs out of steps may have up to 50 meV left. The size correction (after Kumagai and Oba) uses a static permittivity of 11.5 to 12.0 by axis, from our DFT code's perturbation theory with r²SCAN. That functional gives this crystal a direct gap of only 0.25 eV, so the permittivity is a rough one, from a coarse k-mesh that avoids the points of high symmetry.", "An electron that might trap itself beside it wasn't sought. Only the nearest neighbours are listed, so longer bonds may be left out.", "The remaining notes are on the crystal's structure and ground state.", "r²SCAN puts Cu's and Ag's filled d levels too high, so such a compound's gap is typically 0.6 to 1.1 eV too narrow, and can close."], "caution": "Some of these results are doubtful; see the notes after them.", "values": {"host_band_gap_eV": 1.0, "stable_charges": [0], "transition_levels": [], "formation_energy_with_fermi_level_at_valence_band_top_eV": {"0": 0.05}, "formation_energy_with_fermi_level_in_mid_gap_eV": 0.05, "growth_for_these_energies": {"favours_the_defect": "most", "chemical_potentials_from_elements_at_0_K_eV": {"S": -0.16, "Se": 0.0}, "in_equilibrium_with": ["solid CuInS₂ from the Materials Project", "solid CuInSe₂ from the Materials Project"]}}, "structure": {"cell": {"a": 8.006, "b": 8.007, "c": 6.958, "beta": 125.06}, "sites": [["Cu", "4a", 0, 0.1088, 0], ["In", "4a", 0.0193, 0.3709, 0.4992], ["Se", "4a", 0.3713, 0.1419, 0.2489], ["S", "4a", 0.401, 0.3873, 0.7497]], "relaxed_in": "r²SCAN", "starting_structure": "a calculated one from the Open Quantum Materials Database"}, "ground_state": {"method": "r²SCAN", "program": "our DFT code", "energy_above_hull_meV_per_atom": 2, "magnetic_order": "none"}, "notes_on_the_results": {"notes": ["Aligned by the mean electrostatic potential, HSE06's valence-band top lies 0.63 eV below r²SCAN's, and its conduction-band bottom 0.11 eV above r²SCAN's, whose gap is 0.26 eV with the supercell's settings. Unless it is said below, a deep level stays put while those edges move, so its depth changes by that edge's shift.", "The defect is neutral at every Fermi level, with no level in the gap.", "At a charge of 0, it has 2 Cu at 2.32 Å and 2 In at 2.52 Å, where Se had 2 Cu at 2.45 Å and 2 In at 2.60 Å.", "These energies put the crystal 2 meV per atom above its competing phases of other formulas, which is within the functional's error, so it is taken as level with them, which narrows the chemical potentials' range or fixes them.", "With the Fermi level at the valence-band top, the formation energy is 4.34 eV at a charge of −2. By these runs that charge is never stable, and in a larger cell the defect may not keep it."], "on_the_method": {"known_error": "This sort of defect wasn't checked systematically, but donors' levels deeper than 0.1 eV were 0.4 eV from measured ones on average, and anion vacancies' 0.6 eV; formation energies were 0.5 eV off for Schottky and Frenkel pairs, nearly all in halides, and a like calculation of neutral oxygen vacancies was 0.8 eV off."}}, "run_times": {"this_property": ["Our DFT code, r²SCAN single point (8 atoms, 60 k-points): 11 s on 4 vCPUs (AMD EPYC).", "Our DFT code, HSE06 single point with band energies (8 atoms, 75 k-points, bands at 1 k-point): 77 s on 16 vCPUs (AMD EPYC).", "Our DFT code, r²SCAN single point with band energies (8 atoms, 5×5×5 k-mesh, bands at 4 k-points): 16 s on 4 vCPUs (AMD EPYC).", "Our DFT code, r²SCAN DFPT permittivity and Born charges with their ground state (8 atoms, 48 k-points): 2.9 min on 16 vCPUs (AMD EPYC).", "Our DFT code, r²SCAN DFPT Γ-point phonons with their ground state (8 atoms, 48 k-points): 13 min on 16 vCPUs (AMD EPYC).", "pydefect, finite-size charge corrections, 15 runs: 2 to 3 s each on 4 vCPUs (AMD EPYC), summing to 34 s.", "Its runs, timed or not, include those on the perfect crystal, and any on an element, but not those behind its hull of competing phases."]}}